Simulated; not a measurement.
{"formula": "Li2Ti3O7", "space_group": "P2_1/m", "property": "spin–orbit splittings at the band edges", "method": {"name": "r²SCAN with spin–orbit coupling", "program": "dft", "known_error": "In our tests on 11 semiconductors with no atom heavier than tellurium, r²SCAN's split-off energies were typically 5% under the measured ones (in Carrier and Wei, arXiv:cond-mat/0403409), while its gaps are usually too narrow, and its spin splittings have had only one test against measurement (Sakano et al., arXiv:1205.3005)."}, "notes": ["The bands, and so the gap, were made self-consistent with spin–orbit coupling, with no atom moved.", "The crystal has an inversion, which with time reversal keeps every level twofold, so no band's spins are split.", "Coordinates of k are in the reciprocal axes of the conventional cell.", "The remaining notes are on the crystal's structure and ground state.", "In a wide-gap oxide of Ti, V, Nb, Ta, Mo or W, the gap in r²SCAN is typically 0 to 15% below the measured edge of absorption, by our tests."], "caution": "The crystal's structure or ground state is in some doubt; see the notes after the results.", "values": {"r²SCAN_gap_without_the_coupling_eV": 3.55, "r²SCAN_gap_with_the_coupling_eV": 3.54, "valence_top_at": "near k = (0.5, 0.42, −0.5)", "conduction_bottom_at": "Γ", "valence_spin_splitting_meV": 0, "valence_spin_splitting_coefficient_α_eV_Å": 0, "conduction_spin_splitting_meV": 0, "conduction_spin_splitting_coefficient_α_eV_Å": 0}, "structure": {"cell": {"a": 7.535, "b": 3.727, "c": 9.363, "beta": 97.35}, "sites": [["Li", "2e", 0.0741, 0.25, 0.0939], ["Li", "2e", 0.9004, 0.25, 0.6751], ["Ti", "2e", 0.2345, 0.25, 0.8416], ["Ti", "2e", 0.3348, 0.25, 0.5322], ["Ti", "2e", 0.4473, 0.25, 0.2211], ["O", "2e", 0.0093, 0.25, 0.8756], ["O", "2e", 0.1465, 0.25, 0.6291], ["O", "2e", 0.2432, 0.25, 0.3366], ["O", "2e", 0.3207, 0.25, 0.051], ["O", "2e", 0.4929, 0.25, 0.7425], ["O", "2e", 0.5944, 0.25, 0.4513], ["O", "2e", 0.6957, 0.25, 0.1641]], "relaxed_in": "r²SCAN", "starting_structure": "a calculated one from the Materials Project"}, "ground_state": {"method": "r²SCAN", "program": "dft", "energy_above_hull_meV_per_atom": 20, "magnetic_order": "none"}, "notes_on_the_results": {"notes": ["Without the coupling, neither edge is a threefold level that lies clear of the other bands, so no split-off energy is given.", "The remaining notes are on the crystal's structure and ground state.", "Learned potentials relaxed some other structures of this formula and put them higher, and DFT didn't calculate them, so one may still be lower."]}, "run_times": {"this_property": ["r²SCAN+SOC single point with band energies (24 atoms, 36 k-points, with a search for the band edges over many further k-points): 17 s on 16 vCPUs (AMD EPYC)."]}}